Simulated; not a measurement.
{"fragment": "Al(C2H5)2F", "formula": "AlC4H10F", "face": "γ-TiAl(110)", "about": "Part of a network of reactions for the thermal atomic layer deposition of TiAl on itself. The slab was cut from the crystal at rev-vdW-DF2's lattice (a = 2.808, c = 4.064 Å), and is 8.4 Å thick, with its lowest 57% of atoms held and Al outermost. Its indices are those of the usual four-atom cell, whose a is √2 times that one. In rev-vdW-DF2 it had the lowest surface energy, by only 1 to 3%, of 8 endings of 5 low-index faces that aren't polar, each in its smallest cell, at chemical potentials midway between those of the film's equilibria with its two neighbouring solids. In rev-vdW-DF2's tests of this slab with Cl, CO and an adatom, a finer k-mesh than the energies' moved an energy of adsorption by up to 0.02 eV (1.3%), a wider cell (where the site was the same) by 0.02 eV (1.4%), and more held layers by 0.09 eV (6.0%), where the percentages are of those energies' mean size. The film is taken to be this form of the crystal, though it may grow in another, or be amorphous. The clean slab has no moment in rev-vdW-DF2, but r²SCAN+rVV10 has a magnetic state that is 5 meV an atom lower, which isn't used.", "method": "Plane-wave PAW DFT. rev-vdW-DF2 made the structures and vibrations, from starts that learned potentials proposed, and r²SCAN+rVV10, optB88-vdW and RPBE are single points on those structures. optB88-vdW is close kin to rev-vdW-DF2, so their agreement shows little, and RPBE has no dispersion, so it binds large fragments too weakly. A star marks what is adsorbed. Each fragment is alone in its cell on a clean face, where a film that grows is crowded and rough. Energies are electronic, with no zero-point energy unless they say so. The slab is Al48Ti36, with its lowest 48 atoms held, in a cell of 1.37 nm² by 27.5 Å, with a dipole correction. Its k-mesh is 2×2 shifted for structures and 3×3 for energies, which are extrapolated from a Gaussian smearing of 0.2 eV. Each energy had a search for lower electronic states. rev-vdW-DF2's also tested for a magnet, and the other methods have spin only where it found one. Free molecules and solids were relaxed in rev-vdW-DF2 too, in cells and meshes of their own, and each method has one cutoff for them and the slab. Atoms count as bonded within 1.22 times the sum of their covalent radii plus 0.1 Å, and hollows of different stacking aren't told apart. Wavenumbers are with the slab held still, so by the reduced mass the stretch of a bond to one of its atoms is too low, by up to about half where that atom is much the lighter.", "search": "The learned potential PET-MAD relaxed 112 starts, which were made by docking it at random sites. It then tried 96 changes to the lowest. Another learned potential relaxed 144 more starts. DFT relaxed 5 of the proposed structures.", "known_errors": ["Against 9 binding energies of H, O and small molecules on Ru, Rh and Ir, derived from measurements, the mean absolute error was 0.33 eV (29% of the mean size) in rev-vdW-DF2, 0.49 (43%) in r²SCAN+rVV10, 0.33 (29%) in optB88-vdW and 0.29 (25%) in RPBE. In rev-vdW-DF2, all of them were too strong. RPBE's error is mostly that of NH₃ and two alkanes, which it binds too weakly or not at all. In rev-vdW-DF2, 7 differences between them of over 0.2 eV (0.61 on average) were 25% off, and 100% had the right sign. So rev-vdW-DF2 missed our pass mark (0.2 eV and 25%, with differences under 50% off and 85% right in sign). Trends between faces are barely tested. No measured case had a halogen, a precursor or a large ligand, or was on Mo or a compound.", "In all 26 whole reactions that were checked against tabulated enthalpies (of metal halides, carbonyls and RuO₄), all four methods put the way from the gaseous precursor to the film too far uphill, by a mean 1.6 to 1.9 eV a molecule (47% to 57% of the mean size). Their spread doesn't show this error, and how it's shared among the steps is unknown.", "A random 75 early fragments were searched again, about three times as hard and from another seed. In rev-vdW-DF2 that found a state over 0.1 eV lower (3% of a mean formation energy) in 6 of them, by at most 0.8 eV. The larger ones among them had had about 50 to 65 starts on PET-MAD, where later ones have 112."], "first_starts_that_became_something_else_on_PET-MAD": {"Al(C2H5)F* + C2H5*": 1, "Al(C2H5)2* + F*": 1}, "adsorption_energy_eV": {"reaction": "Al(C2H5)2F(g) → Al(C2H5)2F*", "rev-vdW-DF2": -1.59, "r²SCAN+rVV10": -1.86, "optB88-vdW": -1.61, "RPBE": -0.61, "range": "1.25 eV, 88% of their mean size (0.27 eV without RPBE)", "signs": "agree"}, "formation_energy_eV": {"reaction": "Al(solid) + 4 CH4(g) + HF(g) → Al(C2H5)2F* + 3.5 H2(g)", "rev-vdW-DF2": -0.08, "r²SCAN+rVV10": -0.04, "optB88-vdW": -0.35, "RPBE": 1.33, "range": "1.68 eV, 373% of their mean size (0.31 eV without RPBE)", "signs": "differ, but only by RPBE's"}, "desorption": {"about": "Whole, by detailed balance with an ideal gas, assuming that every collision sticks with no barrier, on 15 sites a nm². It may react sooner. The adsorbate's atoms vibrate harmonically on a rigid slab, with imaginary modes and those under 50 cm⁻¹ raised to that, which understates the entropy of what is loosely bound.", "°C": [200, 300, 400], "rev-vdW-DF2_zero_point_change_on_adsorbing_eV": 0.0, "free_energy_of_adsorption_at_10_Pa_eV": {"rev-vdW-DF2": [-0.15, 0.15, 0.44], "r²SCAN+rVV10": [-0.41, -0.12, 0.17], "optB88-vdW": [-0.16, 0.13, 0.42]}, "log10_rate_constant_per_s": {"rev-vdW-DF2": [2.3, 5.2, 7.1], "r²SCAN+rVV10": [-0.5, 2.8, 5.1], "optB88-vdW": [2.2, 5.0, 7.0], "range": [2.8, 2.4, 2.0]}, "unbound_at_this_structure_or_too_weakly_bound_for_a_rate_in": ["RPBE"]}, "in_rev-vdW-DF2": {"bonded": "Al to 3 Al and 1 Ti; C to 1 Al; F to 1 Al", "bonds_to_the_slab_Å": {"Al1–Al(s)": [2.64, 2.85, 3.06], "Al1–Ti(s)": [2.89], "C9–Al(s)": [2.28], "F16–Al(s)": [1.86]}, "own_bonds_Å": {"Al1–C2": 1.99, "C2–C5": 1.53, "Al1–C9": 2.16, "C9–C12": 1.54, "Al1–F16": 1.88}, "bader_charge_e": -0.94, "bader_charges_e": {"Al1": 1.61, "C2": -0.63, "C5": 0.02, "C9": -0.83, "C12": 0.03, "F16": -0.98}, "work_function_eV": {"clean": 4.29, "with_it": 4.23}, "d_band_centre_of_the_bonded_atoms_when_clean_eV": 1.13, "largest_move_of_a_slab_atom_Å": 0.18, "wavenumbers_cm-1": "51 71 74 85 104 115 135 152 178 187 219 255 266 306 352 381 437 518 570 604 877 896 930 947 970 996 1165 1173 1205 1210 1356 1363 1374 1388 1433 1435 1445 1451 2824 2881 2901 2911 2913 2919 2955 2956 2971 2999", "poses_and_their_eV_above_it_on_the_structures_mesh": [["Al to 3 Al and 1 Ti; C to 1 Al; F to 1 Al", 0.0], ["Al to 4 Al and 1 Ti; C to 1 Al; F to 1 Al", 0.0], ["Al to 3 Al and 1 Ti; C to 1 Al; F to 1 Al", 0.03]], "structure_Å": "Al1 0.00 0.00 1.60; C2 -0.37 1.30 3.06; H3 -1.40 1.69 2.92; H4 -0.43 0.67 3.98; C5 0.60 2.45 3.28; H6 0.59 3.15 2.42; H7 1.64 2.11 3.40; H8 0.36 3.05 4.18; C9 1.64 -1.12 2.45; H10 1.88 -0.26 3.11; H11 2.67 -1.43 2.14; C12 1.03 -2.28 3.25; H13 1.72 -2.66 4.02; H14 0.76 -3.12 2.59; H15 0.10 -1.98 3.76; F16 -1.48 -1.12 1.89; Ti(s) -0.10 0.28 -1.28; Al(s) 1.92 -1.14 0.18; Al(s) -2.16 -1.16 0.15; Al(s) 1.96 1.70 -0.03"}, "run_times": ["a search for a fragment's poses with the learned potential PET-MAD (100 atoms): 1,425 s on 16 vCPUs (AMD EPYC).", "relaxations with a learned potential, and not DFT (100 atoms): 71 s on one shared H100.", "rev-vdW-DF2 relaxation of a slab, 6 runs (84 to 100 atoms): 24 to 284 s each on 16 vCPUs (AMD EPYC, Intel Xeon).", "rev-vdW-DF2 single point on a slab, with a search for lower electronic states, 4 runs (84 to 100 atoms): 22 to 878 s each on 16 vCPUs (AMD EPYC, Intel Xeon).", "r²SCAN+rVV10 single point on a slab, with a search for lower electronic states, 2 runs (84 to 100 atoms): 122 to 214 s each on 16 vCPUs (AMD EPYC).", "optB88-vdW single point on a slab, with a search for lower electronic states, 2 runs (84 to 100 atoms): 37 to 65 s each on 16 vCPUs (AMD EPYC).", "RPBE single point on a slab, with a search for lower electronic states, 2 runs (84 to 100 atoms): 27 to 55 s each on 16 vCPUs (AMD EPYC).", "rev-vdW-DF2 force constants of an adsorbate by finite differences in the DFT code, 3 runs (100 atoms): 446 to 1,178 s each on 16 vCPUs (AMD EPYC, Intel Xeon)."]}